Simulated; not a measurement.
{"formula": "Sr10(PO4)6S", "space_group": "P-3", "property": "surface energy and band edges", "of": {"face": "(0 1 -1 2)", "termination": "SrO (out of Sr3O), with O at 0.33 Å, O at 0.54 Å, half a plane of Sr2P2O4 at 0.82 Å, 2 Sr (out of Sr3O) at 1.47 Å and Sr at 1.67 Å beneath it as cut"}, "method": {"name": "r²SCAN on a slab", "program": "dft"}, "notes": ["The cut isn't flat, but goes round some atoms.", "The cut breaks 15.4 Sr–O (2.49 to 2.77 Å) and 1.1 Sr–S (3.03 Å) bonds per nm², besides 2.2 Sr–O (3.22 Å) contacts, for the two new faces together.", "The slab is bare and stoichiometric. A learned potential (PET-OMat) chose its cut and starting positions, from which r²SCAN relaxed it, with its middle held.", "The remaining notes are on the crystal's structure and ground state.", "The gap in r²SCAN is typically 20 to 30% too narrow, by our tests."], "caution": "Some of these results are doubtful; see the notes after them.", "values": {"surface_energy_J_per_m2": null, "ionisation_energy_eV": null, "electron_affinity_eV": null}, "structure": {"cell": {"a": 9.825, "c": 7.216}, "sites": [["Sr", "2d", "1/3", "2/3", 0.0192], ["Sr", "2d", "1/3", "2/3", 0.5212], ["Sr", "6g", 0.0133, 0.2584, 0.7583], ["P", "6g", 0.0299, 0.3993, 0.2527], ["O", "6g", 0.0661, 0.312, 0.4056], ["O", "6g", 0.0999, 0.3813, 0.0694], ["O", "6g", 0.1135, 0.5778, 0.2936], ["O", "6g", 0.1495, 0.6697, 0.7613], ["S", "1a", 0, 0, 0]], "relaxed_in": "r²SCAN", "starting_structure": "a measured one from the Crystallography Open Database", "slab": {"atoms": 246, "thickness_A": 19.9, "surface_cell": {"a": 9.83, "b": 18.48, "gamma": 90.0}}}, "ground_state": {"method": "r²SCAN", "program": "dft", "energy_above_hull_meV_per_atom": 0, "magnetic_order": "none"}, "notes_on_the_results": {"notes": ["More than 3.5 Å below the face, neighbouring atoms move 0.5 Å against each other as the slab relaxes, so it may no longer be a piece of this crystal. So its figures are unreliable, and none is given as a value."], "on_the_method": {"known_error": "None applies, since it gives no value."}}, "run_times": {"this_property": ["The learned potential PET-OMat, first guess at the structure, which DFT may not use (41 atoms): 11 s on 4 vCPUs (AMD EPYC).", "The learned potential PET-OMat, screening and relaxations of candidate slabs, 6 runs: from 8 s (at most 128 atoms) to 21 min (at most 128 atoms, 9 faces) on 16 vCPUs, summing to 55 min.", "r²SCAN relaxation in a fixed cell, 6 runs (cell with vacuum): from 24 s (82 atoms, 4 k-points, 5 steps) to 3.5 min (246 atoms, 2 k-points, 8 steps) on 16 vCPUs (AMD EPYC), summing to 8.8 min.", "r²SCAN single point, 15 runs: from 11 s (41 atoms, 36 k-points) to 11 min (123 atoms, 30 k-points, cell with vacuum) on 16 vCPUs (AMD EPYC), summing to 26 min.", "r²SCAN single point with band energies, 3 runs (cell with vacuum): from 72 s (123 atoms, 9 k-points, bands at 6 k-points) to 6.8 min (246 atoms, 6 k-points, bands at 10 k-points) on 16 vCPUs (AMD EPYC), summing to 10 min.", "r²SCAN single point with band energies, 2 runs (41 atoms, bands at 1 k-point): 16 s (9 k-points) and 19 s (12 k-points) on 4 vCPUs (AMD EPYC).", "HSE06 single point with band energies (41 atoms, 9 k-points, bands at 1 k-point): 29 s on 16 vCPUs (AMD EPYC).", "HSE06 single point, 2 runs (82 atoms, cell with vacuum): 81 s (2 k-points) and 94 s (4 k-points) on 16 vCPUs (AMD EPYC).", "Together these used 28 vCPU-hours.", "These runs were for 4 cuts of its faces together."]}}